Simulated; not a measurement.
{"formula": "FeNiRh6", "space_group": "P4/mmm", "property": "orbital make-up of the electronic states", "method": {"name": "r²SCAN, with Löwdin's projections of the states", "program": "our DFT code", "known_error": "In our tests on 61 crystals, our DFT code and VASP agreed within 0.05 eV on a centre and 1 point on a share nine times in ten, but another choice of orbitals often changes a share by 10 to 60% of itself, and typically moves a centre by 0.1 eV, or by 0.3 for an early metal's d and 0.7 for a metal's p."}, "notes": ["Our DFT code projects the states on free atoms' orbitals, made orthogonal by Löwdin's method, and our own script averages over energy, so counts and shares are approximate.", "A shell's centre is the mean energy of the middle 80% of its filled states, over all its element's atoms, and its marks are the means around their 10% and 90% points. Its count includes its share of the bonds, so a formally empty shell has one too.", "Energies are from the Fermi level, and states are counted down to −12 eV. A shell may have gaps between its marks, so its centre is a mean and needn't be a level. Weight in a distant band can pull a mark far out, and the centre too.", "Densities of states are of both spins, and are converged to about 5%, except beside narrow peaks and in dips. Those at the Fermi level are averaged over about 0.1 eV, so beside a steep edge they take in its tail.", "The rest of the states lies in shells that aren't named, such as most elements' outer s, or in no orbital, as between the atoms. Most metals' empty p shells aren't projected on, so their neighbours' counts and shares take in part of that weight.", "The remaining notes are on the crystal's structure and ground state.", "r²SCAN puts the magnetic metals Cr, Fe and Co too low in energy beside many of their compounds, so one that has been made can seem unstable, most of all where that element is among its competing phases.", "r²SCAN can give a metal moments that are too large, or that the real one lacks, and can choose the wrong order."], "structure": {"cell": {"a": 3.764, "c": 7.526}, "sites": [["Fe", "1a", 0, 0, 0], ["Ni", "1b", 0, 0, 0.5], ["Rh", "1c", 0.5, 0.5, 0], ["Rh", "1d", 0.5, 0.5, 0.5], ["Rh", "4i", 0, 0.5, 0.2526]], "relaxed_in": "r²SCAN", "starting_structure": "a calculated one from the Alexandria database"}, "values": {"filled_shells": {"Fe 3d": {"electrons_per_atom": 6.4, "centre_eV": -3.49, "lower_mark_eV": -5.4, "upper_mark_eV": -0.9}, "Ni 3d": {"electrons_per_atom": 8.7, "centre_eV": -2.22, "lower_mark_eV": -4.3, "upper_mark_eV": -0.6}, "Rh 4d": {"electrons_per_atom": 8.2, "centre_eV": -2.91, "lower_mark_eV": -5.3, "upper_mark_eV": -0.6}}, "states_at_the_fermi_level_per_eV_per_atom": 1.0, "mean_states_per_eV_per_atom_in_ranges_from_the_fermi_level": {"−1.5 to 0 eV": 1.48, "−0.3 to 0 eV": 1.05, "0 to 0.3 eV": 0.91, "0 to 1.5 eV": 0.92}, "shares_at_the_fermi_level_percent": {"Rh 4d": 72, "Ni 3d": 14, "Fe 3d": 6, "the rest": 8}, "states_at_the_fermi_level_per_eV_per_atom_of_its_element": {"Fe 3d": 0.51, "Ni 3d": 1.11, "Rh 4d": 0.96}}, "ground_state": {"method": "r²SCAN", "program": "our DFT code", "energy_above_hull_meV_per_atom": 35, "magnetic_order": "ferromagnetic"}, "notes_on_the_results": {"notes": ["Within 1.5 eV of the Fermi level the density of states, per eV and atom and averaged over about 0.1 eV, is highest (2.12) at −0.70 eV. Within 1.5 eV of the Fermi level it is lowest (0.80) at +1.25 eV."]}, "run_times": {"this_property": ["Our DFT code, r²SCAN single point with density of states (8 atoms, 500 k-points, 2,916-point k-mesh for the density of states, spin-polarised): 33 s on 16 vCPUs (AMD EPYC)."]}}